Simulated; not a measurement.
{"formula": "LaCr3Ti4O12", "space_group": "Im-3", "property": "relaxed structure and formation energy", "method": {"name": "r²SCAN+U (U = 1 eV on Cr and 1.4 eV on Ti)", "program": "dft", "known_error": "On oxides and halides with a U in our tests, it missed measured formation enthalpies by 0.03 eV per atom and volumes by 1% on average. Its competing phases and elements may have used any of our builds. Put on one zero, their energies agreed within 0.13 meV per atom in nine of ten, but about one magnetic run in fifty ended in another state."}, "notes": ["A learned potential took the relaxation's first steps, and DFT finished it. No distortion of lower symmetry was looked for, except any that an order of spins or orbitals brings, so the crystal may be unstable against one.", "The hull is built from a list of measured and predicted phases of these elements, in the same method. Most of those were relaxed by a learned potential and then loosely by DFT, which in a few left the potential's cell as it was.", "The energies of the metals with a U, and of O₂, F₂ and Cl₂, each have a shift that is fitted to measured formation enthalpies.", "The states at the Fermi level are averaged over about 0.1 eV.", "The formation energy is relative to double hcp La, Cr's fitted energy, Ti's fitted energy and O₂'s fitted energy.", "Our list of phases has no other structure of this formula, so none was compared.", "r²SCAN+U can choose the wrong magnetic order, or give one to a crystal that really has none."], "caution": "Some of these results are doubtful; see the notes after them.", "values": {"formation_energy_eV_per_atom": -2.96, "energy_above_hull_meV_per_atom": 29, "band_gap_eV": 0.0, "states_at_fermi_level_per_eV_per_atom": 0.15, "unenhanced_sommerfeld_coefficient_mJ_per_K2_per_mol_of_atoms": 0.36, "density_g_per_cm3": 5.25, "volume_Å3_per_atom": 10.73, "magnetic_order": "ferromagnetic", "kind_of_order_is_decided_in_this_method": false, "net_moment_μB_per_formula_unit": 13.0, "dimensions_of_bonding": 3, "is_polar": false, "nearest_neighbours_Å": {"Ti–O": 1.99, "Cr–O": 2.05, "La–O": 2.64}, "neighbours": {"La": "12 O at 2.64 Å [LaO₁₂ icosahedron]", "Cr": "8 O (4 at 2.05 and 4 at 2.84 Å) [CrO₄ square, angles 84 to 96°; 4 more O at 3.29 Å]", "Ti": "6 O at 1.99 Å [TiO₆ octahedron]", "O": "2 Ti at 1.99 Å, 2 Cr at 2.05 and 2.84 Å and 1 La at 2.64 Å"}, "shortest_distances_of_other_pairs_Å": {"La–Ti": 3.27, "Cr–Ti": 3.27, "La–Cr": 3.77, "Cr–Cr": 3.77, "Ti–Ti": 3.77}, "lowest_mixture_of_other_formulas": [{"formula": "La2Ti4O11", "space_group": "C2/c", "share_of_atoms": 0.425, "formation_energy_eV_per_atom": -3.538, "structure_is_by_analogy": true}, {"formula": "Ti3O5", "space_group": "Cmc2_1", "share_of_atoms": 0.267, "formation_energy_eV_per_atom": -3.22, "structure_is_from": "our own calculations"}, {"formula": "Cr2O3", "space_group": "R-3c", "share_of_atoms": 0.264, "formation_energy_eV_per_atom": -2.375, "structure_is_from": "the Materials Project"}, {"formula": "Cr", "share_of_atoms": 0.044}], "energy_above_that_mixture_meV_per_atom": 29}, "structure": {"cell": {"a": 7.544}, "sites": [["La", "2a", 0, 0, 0], ["Cr", "6b", 0, 0.5, 0.5], ["Ti", "8c", 0.25, 0.25, 0.25], ["O", "24g", 0, 0.1822, 0.2989]], "relaxed_in": "r²SCAN+U (U = 1 eV on Cr and 1.4 eV on Ti)", "before_relaxation": {"source": "a calculated one from the Open Quantum Materials Database", "space_group": "Im-3", "cell": {"a": 7.542}, "sites": [["La", "2a", 0, 0, 0], ["Cr", "6b", 0, 0.5, 0.5], ["Ti", "8c", 0.25, 0.25, 0.25], ["O", "24g", 0, 0.1838, 0.2968]]}}, "notes_on_the_results": {"notes": ["Through its 12 O, La shares faces with 8 Ti, edges with 6 Cr, and corners with 12 Cr. Through its 8 O, Cr shares edges with 2 La, 4 Cr and 8 Ti, and corners with 4 La. Through its 6 O, Ti shares faces with 2 La, edges with 6 Cr, and corners with 6 Ti (Ti–O–Ti 143°).", "The Ti₃O₅ in the mixture lies 24 meV per atom below a measured form, which is in space group C2/m (COD 2310725).", "The lowest calculated mixture of competing phases rests on the fitted energy of Cr, with which that metal's compounds are usually off by 0.1 eV for each of its atoms, and seldom by over 0.3. Alloys and other metal-rich compounds of Cr are left out in r²SCAN+U, and one of them might lower the mixture.", "The magnetic order is undecided, since the lowest states are too close to rank with confidence.", "Occupations of the d shells' natural orbitals, out of 1 for each spin, with U = 1 eV on Cr and 1.4 eV on Ti: Cr, majority 0.99, 0.98, 0.97, 0.93, 0.26 and minority 0.18, 0.07, 0.06, 0.04 × 2; Ti, majority 0.38, 0.28 × 2, 0.16 × 2 and minority 0.27 × 2, 0.14, 0.13 × 2.", "The electrons with a U may settle in several states, and this is the lowest that a search found in this cell.", "The crystal comes out as a metal with its U, which suits insulators: a U favours moments, and an order of charges or orbitals that would open a gap can be missed."]}, "run_times": {"relaxation_and_ground_state": ["The learned potential PET-OMat, first guess at the structure, which DFT may not use (20 atoms): 7 s on 4 vCPUs (AMD EPYC).", "r²SCAN+U single point, 4 runs (20 atoms, spin-polarised): from 12 s to 25 s (both of those: 4×4×4 k-mesh) on 4 vCPUs (AMD EPYC), summing to 62 s.", "r²SCAN+U single point, 5 runs (spin-polarised): from 11 s (40 atoms, 54 k-points, light settings) to 25 s (20 atoms, 8×8×8 k-mesh) on 16 vCPUs (AMD EPYC), summing to 82 s.", "r²SCAN+U search for the lowest filling of the orbitals, 2 runs (20 atoms, 3×3×3 k-mesh, spin-polarised, light settings): 10 s to 2.9 min each on 4 vCPUs (AMD EPYC).", "r²SCAN+U relaxation, 2 runs (20 atoms, spin-polarised, 5 steps): 15 s (6×6×6 k-mesh) and 60 s (8×8×8 k-mesh) on 16 vCPUs (AMD EPYC).", "r²SCAN+U single point, 2 runs (20 atoms, 3×3×3 k-mesh, spin-polarised, light settings): 10 s each on 4 vCPUs (AMD EPYC).", "r²SCAN+U single point with band energies, 2 runs (20 atoms, 8×8×8 k-mesh, spin-polarised): 12 s (bands at 2 k-points) and 22 s (bands at 57 k-points) on 16 vCPUs (AMD EPYC).", "Together these used 69 vCPU-minutes."]}}